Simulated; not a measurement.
{"formula": "Rb3Ac2PuS6", "space_group": "C2/m", "property": "Bader charges", "method": {"name": "r²SCAN+rVV10, with Bader's analysis of the density", "program": "our DFT code", "known_error": "In our tests on over 100 crystals, our DFT code's and VASP's mean charges of an element differed by 0.01 e in the median, and by about 0.3 e at most, in perchlorates, where our DFT code's match a calculation with all the electrons."}, "notes": ["A Bader charge is not an oxidation state: in a salt it's usually smaller, and in an alloy it also counts how the atoms share the space.", "Our own script averages the atoms' charges, and gives any maximum of the density on a bond between two like atoms of a non-metal or metalloid to those atoms.", "The values leave out spin–orbit coupling.", "The remaining notes are on the crystal's structure and ground state.", "A partly filled 5f shell has several states in r²SCAN, and a calculation can end in one that is up to 0.1 eV per atom above the lowest, with another gap and another ranking of the magnetic orders.", "r²SCAN puts the filled 5f levels of plutonium too high and the empty ones too low, so the real gap may be much wider than r²SCAN's.", "With spin–orbit coupling a gap in r²SCAN+rVV10 is usually too narrow, so it needn't be nearer the real one than the gap without.", "r²SCAN+rVV10 can choose the wrong magnetic order, or give one to a crystal that really has none."], "caution": "The crystal's structure or ground state is in some doubt; see the notes after the results.", "structure": {"cell": {"a": 7.541, "b": 13.023, "c": 8.013, "beta": 108.28}, "sites": [["Rb", "2a", 0, 0, 0], ["Rb", "4g", 0, 0.3322, 0], ["Ac", "4h", 0, 0.1666, 0.5], ["Pu", "2d", 0, 0.5, 0.5], ["S", "4i", 0.2484, 0, 0.7031], ["S", "8j", 0.2272, 0.3406, 0.7029]], "relaxed_in": "r²SCAN+rVV10", "starting_structure": "a calculated one from the Alexandria database"}, "values": {"mean_charges_e": {"Rb": 0.8, "Ac": 2.06, "Pu": 1.85, "S": -1.39}, "mean_basin_volumes_Å3": {"Rb": 28.8, "Ac": 25.2, "Pu": 21.4, "S": 35.9}}, "ground_state": {"method": "r²SCAN+rVV10", "program": "our DFT code", "energy_above_hull_meV_per_atom": 9, "magnetic_order": "antiferromagnetic", "kind_of_order_is_decided_in_this_method": false}, "notes_on_the_results": {"notes": ["The remaining notes are on the crystal's structure and ground state.", "The ground state's moments on plutonium are the spins alone, without the orbital moments that spin–orbit coupling brings. The real moments on plutonium, and their order, may be quite different, or they may vanish.", "The spins lie 7.5 Å or more apart and hardly couple, so they would be paramagnetic at all but the lowest temperatures."]}, "run_times": {"this_property": ["Our DFT code, r²SCAN+rVV10 single point with Bader charges (24 atoms, 72 k-points, spin-polarised): 2.4 min on 16 vCPUs (Intel Xeon)."]}}